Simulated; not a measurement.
{"material": "amorphous C₇₄Si₂₁O₅ at 2.831 g/cm³", "family": "covalent amorphous films", "design": {"base": "C", "second": "O", "second_percent": 5, "third": "Si", "third_percent": 21, "fourth": null, "fourth_percent": 0, "packing": 97}, "nominal_atomic_percent": {"C": 74.0, "O": 5.0, "Si": 21.0}, "method": "Learned potentials (NEPs) cooled 6 melts of about 100 atoms (starting temperature 4400 to 4900 K) at 43 to 170 K/ps, at the design's density. Of several coolings of each, the amorphous one of lowest energy was annealed by the learned potential PET-MAD. The amorphous ones were 3 from NEP89. r²SCAN+rVV10 then relaxed each glass's atoms at 0 K. Springs hindered gas molecules from forming while it was hot, and O from bonding to C or H. The density is an input. So fast a quench leaves far more dangling bonds than a real film has, and the composition may really crystallise or unmix. VASP then calculated the cells in r²SCAN+rVV10 at one k-point, without spin. A cell counts as relaxed if no force is over 0.15 eV/Å. A learned potential proposes how the ions follow a strain or a field, and directions in which it slides are pinned. That can leave one cell's modulus a fifth too high. The moduli are Voigt's averages, an upper bound. Neighbours are counted within 0.4 Å of the sum of their covalent radii but not across four-membered rings, and their means are over the atoms other than hydrogen. The mean bond length averages each kind of bond's median, and leaves out bonds to hydrogen. The formation energy is from the elements' crystals and molecules, whose runs had their own cutoff and k-meshes, with no correction. The electrons' responses are plain r²SCAN's. The spectrum is of independent electrons on a finer mesh, with the empty bands raised by HSE06's shift. The index is at 633 nm, from ε∞ in a finite field, with that spectrum's dispersion. A defect's absorption can pull a cell's index below √ε∞.", "check_against_measurements": {"summary": "Against measurements on deposited films, at their measured densities, this method's mean error, and its root-mean-square error in a change, were: Young's modulus 15% high and 31% (9 cases, and 4 with no value); index 31% high and 76% (10 cases, and 7 with no value); dielectric constant κ 4% low and 23% (13 cases, and 1 with no value). Over amorphous materials of all sorts, they were 1% high and 2% for 50 bond lengths, and 1% high and 13% for 53 coordination numbers. The index did no better than predicting no change. No formation energy or thermal conductivity was compared.", "properties": {"Young's modulus": {"bar": "missed, with an error in a change of 31%, against a bar of 22% and 143% for predicting no change", "least_change_taken_as_resolved": "37%"}, "dielectric constant κ": {"bar": "missed, with an error in a change of 23%, against a bar of 15% and 40% for predicting no change", "least_change_taken_as_resolved": "27%"}, "mean bond length": {"bar": "missed, with an error in a change of 2.7% among films, against a bar of 2% and 22% for predicting no change", "least_change_taken_as_resolved": "4%"}, "mean coordination number": {"bar": "missed, with an error in a change of 13% (15% among films), against a bar of 10% and 69% for predicting no change", "least_change_taken_as_resolved": "17%"}}, "failed": {"refractive index": "an error in a change of 76%, against a bar of 3.5% and 18% for predicting no change"}}, "density_g_per_cm3": {"mean": 2.831, "standard_error": 0.0, "cells": 3}, "youngs_modulus_gpa": {"mean": 297.538, "standard_error": 10.765, "cells": 3}, "mean_coordination": {"mean": 3.467, "standard_error": 0.024, "cells": 3}, "mean_bond_length_angstrom": {"mean": 1.654, "standard_error": 0.005, "cells": 3}, "formation_energy_ev_per_atom": {"mean": 0.304, "standard_error": 0.014, "cells": 3}, "pressure_gpa": {"mean": 8.404, "standard_error": 2.158, "cells": 3}, "reuss_lower_bound_on_youngs_modulus_gpa": 271.083, "neighbours": {"C": {"C": {"number": 2.676, "median_distance_angstrom": 1.458}, "Si": {"number": 0.721, "median_distance_angstrom": 1.889}}, "O": {"Si": {"number": 2.133, "median_distance_angstrom": 1.64}}, "Si": {"C": {"number": 2.54, "median_distance_angstrom": 1.889}, "O": {"number": 0.508, "median_distance_angstrom": 1.64}, "Si": {"number": 0.984, "median_distance_angstrom": 2.329}}}, "notes_on_the_results": {"remarks": ["3 of the 6 melts ended with crystallites or stacked layers, and are left out.", "Cell 1 gave no response to a field. Its ε∞ was very uneven or far too large, as a level in the gap can make it, and is left out.", "HSE06's highest filled and lowest empty levels at Γ, which may be a defect's, lie 0.55 eV apart in the cells. It puts the six levels on each side of the gap 0.52 eV further apart, on average, than r²SCAN does."]}, "run_times": ["melt and quenches on learned NEPs in LAMMPS, and an anneal on PET-MAD-S 1.6, 6 runs (100 atoms): 5,159 to 7,336 s each on 4 vCPUs (AMD EPYC).", "r²SCAN+rVV10 relaxation in VASP, 3 runs (100 atoms): 401 to 979 s each on 16 vCPUs (AMD EPYC).", "r²SCAN response to a field in VASP (100 atoms): 2,137 s on 16 vCPUs (AMD EPYC).", "a step, with no result: 505 s on 16 vCPUs (AMD EPYC).", "r²SCAN+rVV10 elastic constants in VASP, 3 runs (100 atoms): 471 to 867 s each on 16 vCPUs (AMD EPYC, Intel Xeon).", "HSE06 levels in VASP (100 atoms): 62 s on 16 vCPUs (AMD EPYC).", "r²SCAN optical spectrum in VASP (100 atoms): 181 s on 16 vCPUs (AMD EPYC)."]}